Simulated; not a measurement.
{"formula": "Y2Pt3CuAl4", "space_group": "P-4m2", "property": "optical response and colour of a metal", "method": {"name": "r²SCAN", "program": "dft", "known_error": "In our tests on 21 metals, its reflectance near 633 nm missed the measured one by 4 percentage points in the median, but by 19 to 28 in copper, TiN and AuAl₂, and in an earlier test by 38 in VN."}, "notes": ["The spectrum is that of independent particles, without local fields or spin–orbit coupling. The free electrons' damping isn't calculated, but taken as 0.1 eV. The transitions between bands are smeared by 0.1 eV, and their lifetimes, which would smooth peaks and dips, are left out.", "A reflectance is a flat surface's at normal incidence, and the colour is that of its mirror reflection in daylight. They and ε are means over polarisations. The film is free-standing and has that mean ε, and the sunlight is AM1.5G. The sphere is far smaller than the wavelength, and a value for a range is a mean over photon energy.", "The lowest plasmon is taken as the first energy at which ε₁ rises through zero with an ε₂ under 2, or under 5 if that zero is sharp. The strongest peak of energy loss can lie far higher. Over 8 eV ε₁ often grazes zero, so the plasmon can be many eV wide, and another zero could have counted. Its energy hasn't been tested against measurement."], "values": {"unscreened_plasma_energy_of_free_electrons_eV": 4.76, "least_unscreened_plasma_energy_over_polarisations_eV": 3.21, "polarisation_of_plasmon_and_onset": "across c", "lowest_plasmon_eV": 14.85, "interband_onset_eV": null, "reflectance_percent": {"450 nm": 51, "550 nm": 61, "633 nm": 67, "650 nm": 68}, "permittivity_at_633_nm": {"ε1": -10, "ε2": 12}, "interband_ε2": {"0.5 eV": 97, "0.75 eV": 57, "1 eV": 35, "1.25 eV": 24, "1.5 eV": 20, "2 eV": 11, "3 eV": 5.3, "5 eV": 8.1}, "plasmonic_quality_−ε1/ε2_at_633_nm": 0.88, "colour_CIELAB": {"L*": 83, "a*": 0, "b*": 11, "C*": 11}, "sunlight_absorbed_by_an_opaque_piece_percent": 33, "daylight_through_a_10_nm_film_percent": 38, "width_of_hyperbolic_range_eV": 0.0, "absorption_of_a_small_sphere_in_water_um2_per_um3": {"400 to 700 nm": 30, "700 to 1350 nm": 4.5}, "mean_interband_ε2_from_800_to_2500_nm": 41}, "structure": {"cell": {"a": 4.178, "c": 10.365}, "sites": [["Y", "2g", 0, 0.5, 0.248], ["Pt", "1a", 0, 0, 0], ["Pt", "2g", 0, 0.5, 0.637], ["Cu", "1b", 0.5, 0.5, 0], ["Al", "1c", 0.5, 0.5, 0.5], ["Al", "1d", 0, 0, 0.5], ["Al", "2g", 0, 0.5, 0.8738]], "relaxed_in": "r²SCAN", "starting_structure": "a calculated one from the Alexandria database"}, "ground_state": {"method": "r²SCAN", "program": "dft", "energy_above_hull_meV_per_atom": 29, "magnetic_order": "none"}, "notes_on_the_results": {"notes": ["The free electrons' plasma energy is 4.76 eV (5.4 across c and 3.2 along c). The plasmon is given for light polarised across c, where the crystal conducts best. That polarisation's ε₁ first rises through zero at 3.28 eV, but with an ε₂ of 5.3 that is too damped to count as a plasmon. The lowest zero that is sharp, or has little loss, is the plasmon at 14.85 eV.", "Up to 8 eV, the mean ε₂ of the transitions between bands has a local peak of 8.6 at 4.1 eV. For light polarised across c, the ε₂ of the transitions between bands is already over 1 at 0.3 eV, the lowest energy that is looked at, so no onset is given. A clear window, in which it stays under 1 just above the plasmon, is looked for only where the plasmon lies under 5 eV.", "At 633 nm, by axis, ε is −8.3 + 12i across c and −15 + 11i along c. Depending on the polarisation, it reflects 63% across c and 75% along c, a contrast of 12 points.", "Between 0.5 and 5 eV, a small sphere of it in water absorbs with its most prominent peak at 2.84 eV, where its cross-section for each volume is 48 μm² per μm³ and ε is −1.4 + 4.1i for the polarisation that absorbs most. The sphere's plasmon needs ε₁ near −3.5 and a small ε₂.", "From 4.18 eV to 5.06 eV, ε₁ is negative for one polarisation and positive for another, and that is the widest of several such stretches. But to count as hyperbolic it has to be larger in size than ε₂ in both, and no such range is 0.05 eV wide. Within that stretch it comes nearest at 4.69 eV, where ε is 1.4 + 8.3i across c and −1.6 + 9.3i along c."]}, "run_times": {"this_property": ["r²SCAN single point with independent-particle optics (10 atoms, 384 k-points, 192-point k-mesh for the optics, 137 bands, k·p interpolation between the k-points): 88 s on 4 vCPUs (AMD EPYC)."]}}